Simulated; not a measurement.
{"property": "how strain changes a point defect's energies", "host": "WC-type TaN", "formula": "TaN", "defect": "S on a site of N", "symbol": "S_N", "method": "Plane-wave PAW DFT, in a supercell of 96 sites with 5×5×4 k-points, Methfessel–Paxton smearing of 0.2 eV and the defect's own symmetry, at 0 K and without vibrations, dispersion or spin–orbit coupling. It started on that site and was rattled and relaxed, and no other site was searched. PBEsol relaxed the atoms to 0.005 eV/Å without strain, and to 0.01 at each strain of the series. r²SCAN and RPBE each moved the atoms again, without strain. Each method has its own lattice and elastic constants, and its cutoff's middle is 510 eV in PBEsol, 570 eV in r²SCAN and 510 eV in RPBE. Each relaxed cell was searched for lower electronic states of that symmetry. A strained one starts from the unstrained structure and magnetic order, so another form may come lower under strain. Dipoles come from the stress less the perfect supercell's, averaged over the defect's own symmetry.", "known_error": "On about 4×4×4 k-points the main method (PBEsol, or RPBE in Fe, Co and Ni) missed 63 measured volumes of solutes and vacancies in elemental metals by just over 25% of their mean size on average, with every clear sign right, which narrowly fails a mark that was set beforehand. It was worst in iron and for both vacancies that were checked, whose contractions came out about twice the measured ones. No compound was checked. The series' departures from straight lines depend on the k-mesh, and are unsure.", "definitions": "Strain and stress are positive in tension. The conventional cell's a lies along x and its b in the plane of x and y, and tensors are listed as xx, yy, zz, yz, xz and xy. The elastic dipole is minus the formation energy's slope in the strain, with the atoms' chemical potentials fixed. The relaxation volume is that energy's slope in the pressure, where 1 Å³ is 6.24 meV/GPa. It's the crystal's change of volume at a fixed number of sites. An atom's listed neighbours are only its nearest, and may leave out bonds that are over about a tenth longer. Under biaxial strain the crystal is a film on the named plane with a free face, and under uniaxial stress a bar along the named direction with free sides, both by linear elasticity.", "notes": ["In this host the slopes under biaxial strain or uniaxial stress may depend on the k-mesh. In three of eight repeats on a finer k-mesh in non-cubic metals, a single defect's slope under biaxial strain or uniaxial stress moved by 12 to 17%, while its volume held.", "In r²SCAN the program doubted the state or energy of the defect (carriers_across_gap).", "At some strains the program doubted the state or energy of the defect (carriers_across_gap)."], "host_crystal": {"space_group": "P-6m2", "a_b_c_Å": {"PBEsol": [2.924, 2.924, 2.871], "r²SCAN": [2.936, 2.936, 2.885], "RPBE": [2.964, 2.964, 2.913]}, "volume_per_atom_Å3": {"PBEsol": 10.63, "r²SCAN": 10.77, "RPBE": 11.08}, "bulk_modulus_GPa": {"PBEsol": 359, "r²SCAN": 356, "RPBE": 319}, "elastic_constants_in_PBEsol_GPa": {"C11": 666, "C12": 216, "C13": 156, "C33": 852, "C44": 254, "C66": 225}}, "structure_in_PBEsol": {"point_group_within_0.04_Å": "-6m2", "in_words": "One S has 6 Ta at 2.32 Å, and lies on a site of N, which in the perfect crystal has 6 neighbours at a mean 2.22 Å.", "nearest_atoms_Å": ["S 0.00 0.00 0.00", "Ta 1.54 0.89 1.49", "Ta 0.00 -1.77 1.49", "Ta -1.54 0.89 -1.49", "Ta -1.54 0.89 1.49", "Ta 1.54 0.89 -1.49", "Ta 0.00 -1.77 -1.49"]}, "Bader_charges_and_volumes_in_PBEsol": "S -1.24 e and 13.3 Å³; the perfect host's N -1.57 e and 9.6 Å³; the perfect host's Ta +1.57 e and 11.6 Å³", "elastic_dipole_eV": {"PBEsol": [18.9, 18.9, 20.4, 0.0, 0.0, 0.0], "r²SCAN": [19.4, 19.4, 21.4, 0.0, 0.0, 0.0], "RPBE": [18.0, 18.0, 19.6, 0.0, 0.0, 0.0]}, "relaxation_volume_Å3": {"PBEsol": 8.6, "r²SCAN": 9.0, "RPBE": 9.2}, "slopes_of_the_formation_energy": {"meV_per_%_of_biaxial_strain": {"(0 0 1)": {"PBEsol": -303, "r²SCAN": -314, "RPBE": -293}}, "meV_per_%_of_strain_under_uniaxial_stress": {"[1 0 0]": {"PBEsol": -107, "r²SCAN": -111, "RPBE": -104}}}, "agreement_of_the_methods": "Each of the defect's volumes and slopes has 3 methods. Of the 3 that aren't close to zero, they agree on every sign, and their range is a median 7% of the largest size.", "series_in_PBEsol": {"hydrostatic_pressure": {"volume_change_%": [-1.5, 0.0, 1.5], "pressure_GPa": [5.57, 0.0, -5.19], "defect": {"change_in_formation_energy_meV": [294, 0, -286], "mean_distance_from_S_to_its_6_nearest_Ta_Å": [2.305, 2.317, 2.329]}}, "biaxial_strain_on_(0 0 1)": {"strain_%": [-2.0, -1.0, 0.0, 1.0, 2.0], "stress_GPa": [-17.87, -8.59, 0.0, 7.93, 15.24], "volume_change_per_unit_strain": 1.63, "defect": {"change_in_formation_energy_meV": [613, 304, 0, -302, -602], "mean_distance_from_S_to_its_6_nearest_Ta_Å": [2.296, 2.306, 2.317, 2.329, 2.34]}}, "uniaxial_stress_along_[1 0 0]": {"strain_%": [-1.0, 0.0, 1.0], "stress_GPa": [-6.01, 0.0, 5.63], "volume_change_per_unit_strain": 0.58, "defect": {"change_in_formation_energy_meV": [110, 0, -103], "mean_distance_from_S_to_its_6_nearest_Ta_Å": [2.314, 2.317, 2.321]}}}, "run_times": ["PBEsol relaxation, in the DFT code (96 atoms): 58 s on 32 vCPUs (AMD EPYC 9755).", "PBEsol relaxation and search for lower states of the perfect supercell, in the DFT code (96 atoms): 102 s on 32 vCPUs (AMD EPYC).", "PBEsol relaxation and search for lower states, in the DFT code (96 atoms): 404 s on 32 vCPUs (Intel Xeon).", "PBEsol relaxations and searches for lower states under strain of the perfect supercell, in the DFT code, 3 runs (96 atoms): 244 to 500 s each on 32 vCPUs (AMD EPYC).", "PBEsol relaxations and searches for lower states under strain, in the DFT code, 3 runs (96 atoms): 983 to 1,986 s each on 32 vCPUs (Intel Xeon).", "r²SCAN relaxation and search for lower states of the perfect supercell, in the DFT code (96 atoms): 177 s on 32 vCPUs (AMD EPYC).", "r²SCAN relaxation and search for lower states, in the DFT code (96 atoms): 438 s on 32 vCPUs (AMD EPYC).", "RPBE relaxation and search for lower states of the perfect supercell, in the DFT code (96 atoms): 99 s on 32 vCPUs (AMD EPYC).", "RPBE relaxation and search for lower states, in the DFT code (96 atoms): 263 s on 32 vCPUs (AMD EPYC)."]}